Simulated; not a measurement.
{"molecule": "Mg(EtCp)(OH)", "what": "The cross section and rate for the ionisation of (ethylcyclopentadienyl)(hydroxo)magnesium by electrons, with its polarisability, in the gas", "formula": "C7H10MgO", "ligands": {"EtCp": "ethylcyclopentadienyl", "OH": "hydroxo"}, "about": "Each species is calculated as one molecule in vacuum, in its lowest form found. Molecules are chosen to fill series, and some have never been made.", "series": ["The ions of M(EtCp)(OH), in the gas", "The ions of Mg(OH)X, in the gas", "The ions of Mg(EtCp)X, in the gas", "The ions of Mg(EtCp)₂₋ₙ(OH)ₙ, in the gas"], "method": {"structure": "The lowest form found of the neutral, a singlet, from starts that the learned potential OrbMol-v2 proposed. It was relaxed in ωB97X-D3(BJ), in PySCF.", "cross_section": "The binary-encounter-Bethe (BEB) model of Kim and Rudd (Phys. Rev. A 50, 3954), a formula with no fitted constant, on the binding and kinetic energies of Hartree–Fock orbitals from PySCF 2.15.1. Those are in def2-TZVP. The level with the largest share (99%) of the orbital that ωB97X-D3(BJ)'s ion lacks is moved to ωB97M-V's vertical ionisation energy, as is any that lies above that, and the others keep Hartree–Fock's energies, which are often too deep. The rates depend strongly on those levels, so they're rougher than the peak. It's the total over all the ions that a collision gives, but leaves out excitation followed by autoionisation. Orbitals of like energies are listed together. Atoms beyond Ne have that basis uncontracted, and SBKJC core potentials, after Huo and Kim (Chem. Phys. Lett. 319, 576). Ionisation from those cores is left out.", "on_G₀W₀'s_levels": "The same sum, on ωB97X-D3(BJ)'s orbitals in that basis, with their binding energies from PySCF's G₀W₀ (density-fitted, by analytic continuation), and with no level moved. Each estimates a band of the photoelectron spectrum, without spin–orbit coupling, though beyond about 20 eV a real band often breaks up into satellites. Levels that DFT puts deeper than 40 eV only keep DFT's energies, and are marked so. A level's make-up is Löwdin's, in the free atoms' orbitals.", "dipole_and_polarisability": "ωB97M-V without its VV10 term, in PySCF, with all electrons in x2c-TZVPPall and diffuse functions. The polarisability is the electronic part alone, from the dipole in small static fields."}, "checks_against_measurements": ["On 13 measured peak cross sections of main-group molecules (etchants, CO2 and halides of Si, Ga, Ge and Sn), BEB on Hartree–Fock's levels is off by a mean of 1.54 Å² (20.6%), and it misses the limits that were set beforehand (20% in values, 50% in their differences, and 85% of those with the right sign). Its mean signed error is -9.8%, and its largest is 3.71 Å². Its differences between related molecules are 38% off, and 10 of the 11 that are clearly not zero have the right sign. On those 13, BEB on G₀W₀'s levels is off by 22.7%, and misses the limits too. On 7 more (alcohols, oxides of nitrogen and C2H2), which are too few to judge, the two are off by 12.5% and 20.6%, or 16.1% and 19.5% with a rough value for SiMe4.", "The rates, and the cross sections away from the peak, aren't checked.", "On 240 measured photoelectron bands up to 20 eV, of 50 small closed-shell molecules with no metal (matched in order), G₀W₀ is off by a mean of 0.24 eV (1.6%) and at most 1.0 eV, which passes the limit of 3% that was set beforehand. On 58 measured first bands of closed shells, many with heavy atoms, G₀W₀ is off by a mean of 0.15 eV (1.3%) and at most 0.5 eV, which passes the limit of 3% that was set beforehand. Radicals' aren't checked.", "On 16 measured polarisabilities (of hydrides, halides, three metallocenes and OsO4), ωB97M-V is off by a mean of 0.31 Å³ (3.6%), which passes the limit of 6% that was set beforehand, as do its trends. It had no case like this one, so this counts as unchecked."], "vertical_ionisation_energy_eV": {"ωB97M-V": 8.5, "PBE0-D3(BJ)": 8.39, "r²SCAN-D4": 8.22, "B2GP-PLYP-D3(BJ)": 8.52, "CCSD(T)": 8.56}, "Hartree–Fock_orbitals_[binding_eV,kinetic_eV,electrons]": [[8.6, 29.3, 2, "moved to the ionisation energy"], [8.9, 27.8, 2], [11.7, 55.3, 4], [13.1, 32.5, 2], [13.4, 35.4, 2], [13.8, 31.4, 2], [14.4, 34.6, 2], [14.6, 31.0, 2], [15.0, 31.7, 4], [15.9, 30.2, 2], [16.5, 44.1, 2], [16.8, 29.0, 2], [18.5, 29.7, 2], [19.7, 32.5, 2], [20.3, 34.8, 2], [23.0, 35.9, 2], [26.0, 40.4, 4], [28.6, 36.1, 2], [32.0, 37.3, 2], [33.2, 72.5, 2], [305.6, 435.9, 14], [557.0, 794.4, 2]], "BEB_cross_section_Å²": {"10 eV": 0.53, "12 eV": 1.36, "15 eV": 3.11, "20 eV": 7.2, "30 eV": 13.4, "50 eV": 18.6, "70 eV": 19.8, "100 eV": 19.3, "200 eV": 15.3, "500 eV": 8.99, "1000 eV": 5.45}, "its_peak": {"eV": 74, "Å²": 19.8}, "BEB_rate_coefficient_for_Maxwellian_electrons_m³_per_s": {"kT = 2 eV": {"value": 7.2e-16, "with_the_methods'_highest_and_lowest_ionisation_energies": [7e-16, 7.9e-16]}, "kT = 3 eV": {"value": 4.8e-15, "with_the_methods'_highest_and_lowest_ionisation_energies": [4.7e-15, 5.1e-15]}, "kT = 5 eV": {"value": 2.8e-14, "with_the_methods'_highest_and_lowest_ionisation_energies": [2.8e-14, 2.9e-14]}, "kT = 10 eV": {"value": 1.4e-13, "with_the_methods'_highest_and_lowest_ionisation_energies": [1.4e-13, 1.4e-13]}}, "on_G₀W₀'s_levels": {"G₀W₀_levels_[binding_eV,kinetic_eV,electrons,make-up]": [[8.6, 31.9, 2, "94% C 2p"], [8.8, 30.9, 2, "95% C 2p"], [10.5, 55.0, 4, "96% O 2p"], [12.3, 34.9, 4, "68% C 2p, 30% H 1s"], [12.9, 32.7, 2, "77% C 2p"], [13.4, 34.5, 4, "75% C 2p, 21% H 1s"], [13.7, 34.5, 2, "70% C 2p, 27% H 1s"], [13.8, 29.4, 2, "78% C 2p"], [14.9, 38.0, 2, "48% C 2p, 27% O 2p"], [15.3, 39.9, 2, "41% O 2p, 33% C 2p"], [15.5, 26.6, 2, "63% C 2p, 25% H 1s"], [16.8, 31.1, 2, "64% C 2p, 21% H 1s"], [17.7, 32.0, 2, "53% C 2p, 25% H 1s"], [18.1, 35.3, 2, "52% C 2p, 23% C 2s"], [20.5, 36.7, 2, "38% C 2s, 31% C 2p"], [22.4, 41.1, 4, "54% C 2s, 30% C 2p"], [24.7, 36.8, 2, "60% C 2s, 20% H 1s"], [27.0, 39.0, 2, "65% C 2s, 23% C 2p"], [28.7, 72.0, 2, "75% O 2s"], [279.6, 435.5, 14, "99% C 1s", "DFT's"], [520.7, 793.9, 2, "100% O 1s", "DFT's"]], "BEB_cross_section_Å²": {"10 eV": 0.482, "12 eV": 1.49, "15 eV": 3.86, "20 eV": 8.71, "30 eV": 15.7, "50 eV": 21.2, "70 eV": 22.3, "100 eV": 21.6, "200 eV": 17.0, "500 eV": 9.92, "1000 eV": 6.0}, "its_peak": {"eV": 72, "Å²": 22.3}, "BEB_rate_coefficient_for_Maxwellian_electrons_m³_per_s": {"kT = 2 eV": 8e-16, "kT = 3 eV": 5.6e-15, "kT = 5 eV": 3.3e-14, "kT = 10 eV": 1.6e-13}, "agreement": "Its first level, at 8.60 eV, is 1% above ωB97M-V's vertical ionisation energy. Its peak is 13% above that on Hartree–Fock's levels, and its rate at kT = 3 eV is 16% above theirs."}, "in_ωB97M-V": {"dipole_moment_D": 0.91, "mean_polarisability_Å³": 15.1}, "atoms_in_ωB97X-D3(BJ)_Å": "Mg 0.000 0.000 0.000; C -0.403 0.138 2.251; C 1.005 0.007 2.071; C 2.053 1.030 2.437; C 1.871 2.371 1.717; C 1.238 -1.260 1.465; C -0.017 -1.913 1.280; C -1.031 -1.048 1.769; H -0.912 0.986 2.712; H 3.047 0.615 2.204; H 2.037 1.193 3.529; H 1.912 2.244 0.621; H 0.898 2.826 1.963; H 2.656 3.090 1.999; H 2.218 -1.669 1.213; H -0.167 -2.910 0.864; H -2.101 -1.263 1.796; O -0.018 0.841 -1.570; H -0.304 0.972 -2.468", "run_times": ["ωB97X-D3(BJ) relaxations of a neutral species, with its vibrations, and its single points in four functionals and with spin–orbit coupling, and its ions at that structure, its Hartree–Fock orbitals and its dipole in small fields, in PySCF (19 atoms): 564 s on 8 vCPUs (AMD EPYC).", "ωB97X-D3(BJ) single points of a neutral and its cation, with the neutral's Hartree–Fock orbitals and G0W0 levels, in PySCF (19 atoms): 118 s on 8 vCPUs (Intel Xeon)."]}